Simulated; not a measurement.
{"material": "amorphous SiO₂/largely crystalline HfO₂ with an oxide layer of 50% Mg and 50% Nb", "family": "dipole layers between amorphous silica and largely crystalline hafnia", "design": {"dopant": "Nb", "codopant": "Mg", "share": 50}, "added_cations_1e14_per_cm2": {"Mg": 3.63, "Nb": 3.63}, "method": "Learned potentials made this structure. NEP89 quenched the two films, and PET-MAD relaxed them, and then, with every mass set to 25 u, melted the middle of the stack at 5000 K, held it at 3200 K for 4.5 ps, cooled it to 1400 K in 9 ps and then to 100 K, and relaxed it. r²SCAN at 500 eV (PAW, Γ point, dipole correction) then relaxed it for up to 12 steps, towards 0.12 eV/Å. Atoms tagged 0 stayed where the potentials put them, and those tagged 2 moved as one body. The undoped stacks' and crystalline oxides' values were calculated beforehand in the DFT code, with the same PAW files. A threshold shift is the vacuum step of a blank, which is the same stack with a layer of HfO₂, less this stack's.", "check_against_measurements": "This method missed its check: for six elements, differences between mean shifts were 0.32 V off, where 0.25 was allowed and predicting no change gives 0.44. That supports a large change's direction, and not its size. The other quantities are unchecked. No measured shift was compared for Nb.", "limits": "There is no silicon channel, gate metal or fixed charge, and the layer was put at the interface by hand. The potentials have no explicit long-range electrostatics. PET-MAD's energies favour large dipoles more than r²SCAN's do, so it probably exaggerates differences between layers. The slab's free faces can set its gap. The melt's height is fixed by an assumed volume for each oxide, which the added thickness mostly repeats.", "note": "This is one small glass. Its step scatters from glass to glass by 0.6 to 1.2 V, depending on the layer, so only the mean of many is a prediction. A state's shares are as the DFT code divides it among the atoms, and another division would give other shares.", "zero_of_the_shifts": "The blank only adds HfO₂ to HfO₂, which should shift nothing, yet its vacuum step lies 0.26 ± 0.05 V from that of the stack with no layer, for an unknown cause. So the zero of these shifts is unsure by about that much, and those from the blank were mostly more negative than the measured ones. This layer's mean shift is negative from the blank and positive from the stack with no layer, so the calculation doesn't show which way it moves a threshold.", "threshold_shift_of_all_cells_V": {"mean": -0.062, "standard_error": 0.082, "cells": 128, "mean_from_the_stack_with_no_layer": 0.203}, "r2SCAN": {"vacuum_step_hafnia_less_silica_eV": -0.154, "slab_gap_eV": 3.187, "highest_filled_state_shares": {"Si": 0.03, "O": 0.94, "Hf": 0.01, "Nb": 0.0, "Mg": 0.02}, "lowest_empty_state_shares": {"Si": 0.03, "O": 0.34, "Hf": 0.03, "Nb": 0.6, "Mg": 0.0}, "threshold_shift_V": -1.938, "largest_force_left_eV_per_angstrom": 0.249, "dopants": {"Mg": {"effective_coordination_number": 4.17, "oxygen_bond_angstrom": 1.983, "share_of_its_oxygens_on_Si": 0.41, "share_of_its_oxygens_on_Hf": 0.53}, "Nb": {"effective_coordination_number": 4.42, "oxygen_bond_angstrom": 1.904, "share_of_its_oxygens_on_Si": 0.21, "share_of_its_oxygens_on_Hf": 0.58}}, "Si_O_Si_bridges": 40, "oxygens_on_one_Si": 15, "O_O_bonds": 0}, "structure_from_the_learned_potentials": {"cell_angstrom": [10.5, 10.5, 29.0], "elements": "Si O Si Si Si O O O O Si O O Si O O O O O Si O O Si O O Si Si O Si O Si O O O O Si O O Si O Si O O O Si Si O Si Si Si O Si O O O Si O O O O O O O O Si O O O O O Si O O O Hf Hf Hf Hf Hf Hf O Hf O Hf O O O O O Hf Hf O O O O Hf O O O Hf O O O O O Hf O O O O Hf Hf Hf Hf O O O O O O O O Hf O Hf O O O Hf O O O O Hf O O O O Hf O Hf O O Hf O O O Nb O O O Mg O O Mg O Nb O O Nb Nb Mg O O O O Mg", "tags": "1111011000111011111000110010011000100100011110010011110001100100001101111212212111112121222112222111121212112122121122111121122111221122222212221111111111111111111111", "positions_angstrom": [[0.48, 7.707, 14.329], [9.393, 7.646, 13.987], [8.072, 7.81, 14.979], [2.331, 7.313, 9.51], [8.864, 7.868, 6.368], [8.221, 1.305, 14.643], [5.071, 5.7, 12.819], [5.533, 2.681, 6.705], [7.373, 4.471, 6.065], [2.384, 2.802, 8.921], [3.322, 10.338, 12.382], [8.668, 3.523, 10.404], [4.612, 4.548, 11.776], [10.433, 10.126, 8.596], [4.852, 10.107, 10.412], [8.726, 1.079, 9.818], [1.433, 6.072, 10.08], [3.446, 1.812, 9.706], [8.635, 7.403, 9.353], [9.747, 3.645, 5.416], [7.304, 3.575, 8.509], [9.928, 2.061, 5.796], [5.037, 1.709, 16.331], [3.066, 9.796, 15.178], [4.35, 5.27, 8.825], [6.373, 3.944, 7.216], [2.743, 8.423, 10.61], [0.784, 9.171, 7.584], [3.167, 4.187, 8.706], [5.295, 7.17, 13.464], [0.472, 4.488, 12.024], [6.188, 0.344, 5.686], [8.029, 0.079, 7.532], [1.421, 7.861, 8.27], [1.497, 4.63, 10.82], [2.064, 2.247, 7.458], [4.922, 0.519, 8.039], [7.596, 0.753, 13.225], [10.311, 8.581, 6.447], [8.949, 4.845, 6.198], [3.718, 6.763, 8.905], [0.391, 0.661, 12.337], [8.406, 7.017, 16.324], [8.52, 4.45, 9.104], [4.881, 0.993, 9.584], [1.906, 10.106, 6.901], [2.13, 1.106, 6.324], [7.744, 2.128, 10.589], [5.07, 1.144, 6.539], [5.334, 5.141, 7.557], [4.0, 8.628, 15.776], [6.787, 7.312, 14.066], [6.221, 1.811, 10.005], [8.162, 5.934, 9.699], [7.746, 10.481, 5.926], [3.649, 1.097, 5.741], [9.071, 6.394, 5.693], [4.999, 3.098, 12.176], [0.377, 3.547, 14.502], [9.815, 1.931, 7.426], [0.899, 1.515, 5.326], [4.908, 8.203, 12.249], [9.45, 4.824, 7.755], [9.256, 0.728, 8.364], [8.181, 7.773, 7.853], [7.981, 8.925, 5.486], [5.081, 4.994, 10.251], [7.685, 1.994, 12.169], [8.751, 1.072, 5.209], [3.952, 9.207, 11.428], [9.346, 8.272, 10.38], [1.19, 3.322, 9.868], [10.19, 8.824, 17.968], [7.018, 9.112, 23.362], [5.283, 7.36, 18.404], [8.768, 6.527, 22.263], [5.266, 1.276, 22.26], [3.566, 4.791, 19.704], [5.266, 6.525, 22.264], [3.254, 0.676, 17.999], [7.088, 4.76, 19.68], [0.97, 8.791, 13.209], [6.679, 0.3, 15.816], [1.174, 6.28, 13.956], [1.765, 10.406, 23.731], [10.384, 6.285, 18.189], [0.021, 5.119, 21.784], [1.884, 6.254, 20.099], [0.017, 9.114, 23.363], [1.766, 6.526, 22.267], [0.014, 10.368, 21.779], [1.777, 0.915, 20.208], [1.653, 3.791, 19.544], [3.515, 10.363, 21.776], [0.017, 3.862, 23.365], [7.018, 2.389, 21.973], [1.764, 2.712, 23.788], [5.382, 9.321, 16.189], [8.63, 7.436, 18.306], [6.986, 3.271, 18.237], [8.617, 0.966, 20.103], [8.768, 7.963, 23.79], [8.719, 8.943, 19.936], [5.266, 10.404, 23.733], [7.013, 10.01, 19.645], [0.018, 7.644, 21.972], [8.719, 6.2, 20.14], [10.459, 1.168, 18.353], [8.765, 10.405, 23.737], [3.349, 10.11, 19.683], [8.768, 1.276, 22.262], [3.517, 9.112, 23.361], [10.447, 10.088, 19.602], [1.767, 7.966, 23.791], [5.297, 0.96, 20.019], [2.909, 1.738, 13.994], [7.019, 10.362, 21.777], [3.516, 7.638, 21.975], [5.012, 8.944, 19.668], [7.914, 9.352, 15.395], [3.47, 8.048, 17.238], [5.324, 2.204, 18.424], [0.016, 2.396, 21.97], [3.069, 1.198, 15.97], [6.042, 0.561, 13.809], [7.018, 7.639, 21.974], [8.764, 5.154, 23.734], [1.324, 7.639, 17.667], [9.053, 3.71, 19.543], [6.931, 8.586, 18.195], [5.267, 2.712, 23.787], [3.513, 5.111, 21.781], [0.173, 5.089, 19.732], [5.14, 6.304, 20.142], [7.014, 5.113, 21.779], [3.516, 2.389, 21.973], [5.265, 5.153, 23.737], [3.515, 3.86, 23.364], [8.768, 2.713, 23.79], [1.764, 1.278, 22.259], [5.306, 3.716, 20.012], [5.267, 7.963, 23.787], [7.017, 3.86, 23.362], [1.767, 5.155, 23.744], [8.131, 9.947, 12.545], [0.968, 8.082, 15.788], [1.55, 4.511, 13.66], [1.776, 8.942, 19.317], [3.239, 4.44, 14.732], [1.981, 2.802, 16.605], [1.772, 2.109, 18.578], [4.128, 5.626, 17.855], [7.179, 0.791, 17.897], [4.53, 1.454, 12.956], [1.759, 5.687, 16.778], [1.635, 0.186, 13.508], [6.904, 6.088, 18.258], [9.241, 2.787, 16.777], [8.744, 2.202, 18.365], [3.015, 4.467, 16.601], [9.954, 1.972, 15.198], [2.895, 4.593, 11.735], [3.679, 3.295, 18.206], [0.924, 0.669, 15.175], [4.236, 7.42, 14.701], [9.796, 9.32, 12.041]]}, "structure_after_r2SCAN": {"cell_angstrom": [10.5, 10.5, 29.0], "elements": "Si O Si Si Si O O O O Si O O Si O O O O O Si O O Si O O Si Si O Si O Si O O O O Si O O Si O Si O O O Si Si O Si Si Si O Si O O O Si O O O O O O O O Si O O O O O Si O O O Hf Hf Hf Hf Hf Hf O Hf O Hf O O O O O Hf Hf O O O O Hf O O O Hf O O O O O Hf O O O O Hf Hf Hf Hf O O O O O O O O Hf O Hf O O O Hf O O O O Hf O O O O Hf O Hf O O Hf O O O Nb O O O Mg O O Mg O Nb O O Nb Nb Mg O O O O Mg", "tags": "1111011000111011111000110010011000100100011110010011110001100100001101111212212111112121222112222111121212112122121122111121122111221122222212221111111111111111111111", "positions_angstrom": [[-0.084, 7.797, 14.323], [8.854, 7.496, 14.159], [7.544, 7.759, 15.114], [2.3, 7.282, 9.5], [8.864, 7.868, 6.368], [7.843, 1.356, 14.798], [4.804, 5.649, 12.85], [5.533, 2.681, 6.705], [7.373, 4.471, 6.065], [2.384, 2.802, 8.921], [3.072, 10.291, 12.431], [8.676, 3.475, 10.383], [4.434, 4.503, 11.776], [10.433, 10.126, 8.596], [4.718, 10.136, 10.46], [8.7, 1.033, 9.84], [1.378, 6.046, 10.031], [3.428, 1.816, 9.704], [8.531, 7.413, 9.37], [9.747, 3.645, 5.416], [7.304, 3.575, 8.509], [9.928, 2.061, 5.796], [4.378, 1.459, 16.368], [2.448, 9.747, 15.216], [4.35, 5.27, 8.825], [6.373, 3.944, 7.216], [2.604, 8.443, 10.574], [0.784, 9.171, 7.584], [3.167, 4.187, 8.706], [4.882, 7.15, 13.439], [0.274, 4.499, 11.922], [6.188, 0.344, 5.686], [8.029, 0.079, 7.532], [1.421, 7.861, 8.27], [1.403, 4.61, 10.799], [2.064, 2.247, 7.458], [4.922, 0.519, 8.039], [7.354, 0.854, 13.319], [10.311, 8.581, 6.447], [8.949, 4.845, 6.198], [3.718, 6.763, 8.905], [0.3, 0.727, 12.001], [7.65, 6.839, 16.422], [8.53, 4.428, 9.105], [4.852, 0.991, 9.596], [1.906, 10.106, 6.901], [2.13, 1.106, 6.324], [7.719, 2.111, 10.62], [5.07, 1.144, 6.539], [5.334, 5.141, 7.557], [3.482, 8.567, 15.658], [6.287, 7.355, 14.156], [6.21, 1.785, 10.002], [8.185, 5.912, 9.709], [7.746, 10.481, 5.926], [3.649, 1.097, 5.741], [9.071, 6.394, 5.693], [4.797, 3.038, 12.163], [-0.301, 3.76, 14.493], [9.815, 1.931, 7.426], [0.899, 1.515, 5.326], [4.693, 8.155, 12.166], [9.45, 4.824, 7.755], [9.256, 0.728, 8.364], [8.181, 7.773, 7.853], [7.981, 8.925, 5.486], [5.021, 4.967, 10.28], [7.602, 2.051, 12.202], [8.751, 1.072, 5.209], [3.764, 9.238, 11.433], [9.133, 8.371, 10.376], [1.15, 3.309, 9.823], [9.31, 8.488, 18.049], [6.073, 8.674, 23.474], [4.32, 7.066, 18.516], [7.823, 6.09, 22.375], [4.321, 0.838, 22.373], [2.605, 4.46, 19.804], [4.321, 6.088, 22.376], [2.478, 0.596, 18.109], [6.084, 4.461, 19.783], [0.358, 8.921, 13.222], [6.18, 0.237, 15.812], [0.734, 6.458, 13.832], [0.82, 9.969, 23.844], [9.539, 6.027, 18.358], [-0.924, 4.681, 21.896], [0.91, 5.81, 20.325], [-0.928, 8.677, 23.475], [0.821, 6.088, 22.38], [-0.932, 9.931, 21.891], [0.831, 0.541, 20.276], [0.761, 3.501, 19.313], [2.57, 9.926, 21.889], [-0.928, 3.424, 23.477], [6.073, 1.951, 22.085], [0.819, 2.275, 23.9], [4.888, 9.281, 15.873], [7.706, 7.109, 18.404], [6.126, 2.986, 18.359], [7.747, 0.586, 20.216], [7.823, 7.526, 23.902], [7.803, 8.579, 19.993], [4.321, 9.967, 23.846], [6.114, 9.684, 19.726], [-0.927, 7.207, 22.085], [7.753, 5.816, 20.207], [9.518, 0.757, 18.411], [7.82, 9.967, 23.85], [2.5, 9.866, 19.762], [7.823, 0.839, 22.374], [2.572, 8.674, 23.473], [9.547, 9.711, 19.684], [0.822, 7.528, 23.903], [4.398, 0.592, 20.086], [2.536, 1.698, 14.053], [6.074, 9.924, 21.889], [2.571, 7.2, 22.088], [4.077, 8.576, 19.819], [7.492, 9.306, 15.575], [3.01, 7.925, 17.08], [4.45, 1.9, 18.471], [-0.929, 1.959, 22.082], [2.414, 1.116, 16.002], [5.764, 0.632, 13.768], [6.073, 7.201, 22.086], [7.819, 4.717, 23.846], [0.444, 7.376, 17.641], [8.13, 3.324, 19.806], [5.977, 8.291, 18.265], [4.322, 2.275, 23.899], [2.568, 4.674, 21.893], [-0.769, 4.743, 19.825], [4.258, 5.859, 20.235], [6.069, 4.675, 21.891], [2.571, 1.952, 22.086], [4.32, 4.716, 23.849], [2.57, 3.423, 23.476], [7.823, 2.275, 23.902], [0.819, 0.84, 22.371], [4.323, 3.308, 20.081], [4.322, 7.526, 23.9], [6.072, 3.423, 23.474], [0.822, 4.718, 23.856], [7.967, 10.055, 12.678], [0.349, 8.127, 15.826], [0.976, 4.647, 13.708], [1.026, 8.622, 19.231], [2.516, 4.341, 14.944], [1.001, 2.567, 16.66], [0.757, 1.709, 18.576], [2.638, 5.685, 18.146], [6.363, 0.523, 18.001], [4.192, 1.483, 13.05], [0.625, 5.549, 16.533], [1.267, 0.222, 13.402], [5.915, 5.771, 18.299], [8.579, 2.705, 17.097], [7.873, 1.926, 18.532], [1.905, 4.306, 16.713], [9.544, 2.128, 15.486], [2.752, 4.579, 11.707], [3.035, 3.254, 17.984], [0.368, 0.74, 14.946], [3.651, 7.436, 14.483], [9.52, 9.66, 11.783]]}, "run_times": ["melt and quench of 2 cells with the learned potential PET-MAD, 64 runs (166 atoms): 3,460 to 5,289 s each on 4 vCPUs (AMD EPYC).", "r²SCAN relaxation, 128 runs (166 atoms): 103 to 1,461 s each on 16 vCPUs (AMD EPYC, Intel Xeon).", "HSE06 single point, 4 runs (166 atoms): 423 to 511 s each on 16 vCPUs (AMD EPYC)."]}